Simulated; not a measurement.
{"formula": "Ti5Ru", "space_group": "P6_3/mmc", "property": "relaxed structure and formation energy", "method": {"name": "r²SCAN", "program": "dft", "known_error": "On alloys and other crystals with few anions or none in our tests, it missed measured formation enthalpies by 0.05 eV per atom and volumes by 1.5% on average. Its competing phases and elements may have used any of our builds. Put on one zero, their energies agreed within 0.13 meV per atom in nine of ten, but about one magnetic run in fifty ended in another state."}, "notes": ["A learned potential took the relaxation's first steps, and DFT finished it. No distortion of lower symmetry was looked for, except any that an order of spins or orbitals brings, so the crystal may be unstable against one.", "The hull is built from a list of measured and predicted phases of these elements, in the same method. Most of those were relaxed by a learned potential and then loosely by DFT, which in a few left the potential's cell as it was.", "In our tests the cohesive energies of 22 transition metals missed by 0.4 eV per atom on average, and a compound carries its elements' errors in proportion.", "The states at the Fermi level are averaged over about 0.1 eV.", "A label such as Ti1 counts that element's sites, in the structure's order.", "The formation energy is relative to ω-Ti (lower in r²SCAN than its usual form) and hcp Ru."], "caution": "Some of these results are doubtful; see the notes after them.", "structure": {"cell": {"a": 5.471, "c": 7.756}, "sites": [["Ti", "4f", "1/3", "2/3", 0.069], ["Ti", "6h", 0.8291, 0.6582, 0.25], ["Ru", "2a", 0, 0, 0]], "relaxed_in": "r²SCAN", "before_relaxation": {"source": "a calculated one from the Open Quantum Materials Database", "space_group": "P6_3/mmc", "cell": {"a": 5.46, "c": 7.703}, "sites": [["Ti", "4f", "1/3", "2/3", 0.0698], ["Ti", "6h", 0.8281, 0.6562, 0.25], ["Ru", "2a", 0, 0, 0]]}}, "values": {"formation_energy_eV_per_atom": -0.171, "energy_above_hull_meV_per_atom": 119, "cohesive_energy_eV_per_atom": 5.12, "band_gap_eV": 0.0, "states_at_fermi_level_per_eV_per_atom": 1.02, "unenhanced_sommerfeld_coefficient_mJ_per_K2_per_mol_of_atoms": 2.41, "density_g_per_cm3": 5.62, "volume_Å3_per_atom": 16.75, "magnetic_order": "ferromagnetic", "kind_of_order_is_decided_in_this_method": true, "net_moment_μB_per_formula_unit": 1.54, "dimensions_of_bonding": 3, "is_polar": false, "nearest_neighbours_Å": {"Ti–Ru": 2.53, "Ti–Ti": 2.67}, "neighbours": {"Ti1": "13 Ti at 2.81 to 3.34 Å and 3 Ru at 3.20 Å", "Ti2": "2 Ru at 2.53 Å and 10 Ti at 2.67 to 3.07 Å [icosahedron]", "Ru": "12 Ti (6 at 2.53 and 6 at 3.20 Å) [distorted icosahedron]"}, "shortest_distances_of_other_pairs_Å": {"Ru–Ru": 3.88}, "lowest_mixture_of_other_formulas": [{"formula": "Ti4Ru", "space_group": "R-3m", "share_of_atoms": 0.833, "formation_energy_eV_per_atom": -0.348, "structure_is_by_analogy": true}, {"formula": "Ti", "share_of_atoms": 0.167}], "energy_above_that_mixture_meV_per_atom": 119}, "notes_on_the_results": {"notes": ["Another structure of this formula, one from Alexandria in space group P4/mmm, lies 62 meV per atom below the crystal. That structure has a formation energy of −0.233 eV per atom and 16.3 Å³ per atom, and is listed with 6 atoms in its primitive cell. On its own mesh of k-points, that structure's gap is zero in r²SCAN.", "DFT often gives a metal weak moments that the real one lacks, so this one's may not be real."]}, "run_times": {"relaxation_and_ground_state": ["The learned potential PET-MAD, first guess at the structure, which DFT may not use (12 atoms): 10 s on 4 vCPUs (AMD EPYC).", "r²SCAN single point, 6 runs (12 atoms): from 6 s (75 k-points, spin-polarised) to 25 s (245 k-points, spin-polarised, light settings) on 4 vCPUs (AMD EPYC), summing to 69 s.", "r²SCAN single point, 4 runs (spin-polarised): from 10 s (12 atoms, 567 k-points) to 36 s (24 atoms, 160 k-points, light settings) on 16 vCPUs (AMD EPYC), summing to 93 s.", "r²SCAN relaxation, 2 runs (12 atoms, 245 k-points): 5 s (6 steps) and 7 s (spin-polarised, 5 steps) on 16 vCPUs (AMD EPYC).", "r²SCAN single point, 2 runs (12 atoms, 245 k-points, spin-polarised, light settings): 41 to 68 s each on 4 vCPUs (AMD EPYC).", "r²SCAN single point (24 atoms, 160 k-points, spin-polarised, light settings): 58 s on 16 vCPUs (AMD EPYC).", "r²SCAN single point with band energies (12 atoms, 567 k-points, bands at 109 k-points, spin-polarised): 13 s on 16 vCPUs (AMD EPYC).", "Together these used 59 vCPU-minutes."]}}